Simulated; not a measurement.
{"formula": "Gd2C3", "space_group": "I-43d", "property": "magnetic moments under pressure", "method": {"name": "r²SCAN, from cells of slightly less and more volume with the shape and atoms relaxed, at 0 K", "program": "dft", "known_error": "In our tests of r²SCAN on three strongly magnetic metals, the net moment's fall with pressure was within 12% of the measured one in two of them, but three times too small in YFe₂, and in 29 crystals whose d ln m/d ln V was 1 or more, another meta-GGA found no magnetic order in half, and typically differed by a factor of two in the rest."}, "notes": ["The remaining notes are on the crystal's structure and ground state.", "r²SCAN can choose the wrong magnetic order in a metal."], "structure": {"cell": {"a": 8.344}, "sites": [["Gd", "16c", 0.0514, 0.0514, 0.0514], ["C", "24d", 0.2956, 0, 0.25]], "relaxed_in": "r²SCAN", "starting_structure": "a calculated one from the Materials Project"}, "values": {"log_moment_slope_with_log_volume": 0.09, "hydrostatic_bulk_modulus_GPa": 117}, "ground_state": {"method": "r²SCAN", "program": "dft", "energy_above_hull_meV_per_atom": 23, "magnetic_order": "antiferromagnetic"}, "notes_on_the_results": {"notes": ["With 2% less and more volume (steps of 0.02 in ln V), and the shape and atoms relaxed, in the same magnetic order, the pressure changes by +2.44 and −2.23 GPa, which is a bulk modulus of 117 GPa.", "The integral of the spin density's size, which is 2.99 μB per atom, changes by −0.18% when squeezed and by +0.19% when stretched, so d ln m/d ln V is 0.09."]}, "run_times": {"this_property": ["r²SCAN relaxation in a fixed cell, 3 runs (20 atoms, 7×7×7 k-mesh, spin-polarised): from 41 s (2 steps) to 59 s (3 steps) on 16 vCPUs (AMD EPYC), summing to 2.5 min."]}}